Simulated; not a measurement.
{"title": "A matched pair for the selective deposition of Ru: Ru(tmm)(CO)₃, with no inhibitor, on Ru(0001) and on ZnO", "precursor": "Ru(tmm)(CO)₃ [tricarbonyl(trimethylenemethane)ruthenium]", "co-reactant": "H₂ [hydrogen]", "series": ["Selective deposition: each precursor, with no inhibitor, on two surfaces. The first is bare Ru(0001), and the second is hydroxylated wurtzite ZnO(0001), with 5.6 bridging OH per nm²", "Selective deposition: Ru(tmm)(CO)₃ [tricarbonyl(trimethylenemethane)ruthenium], with no inhibitor, on two surfaces. The first is bare Ru(0001), and the second is each member in turn"], "method": "Plane-wave PAW DFT, on periodic slabs. Learned potentials quenched any glass and proposed the poses and paths, and r²SCAN+rVV10 refined the lowest, so it gives the structures, bond lengths and charges. The other functionals' energies are single points on those structures, with hybrids only where the slab has a gap. A lower pose or path may exist, and only a few sorts of first reaction were searched.", "known_errors": "Such calculations failed our test of whether they predict a measured selectivity. A kinetic rule, which we fixed beforehand, turned their energies into a call of growth on one surface, on the other, or with no selectivity. It was right for 22 of 50 published cases (44%), where always saying “no selectivity” is right for 25. Of the 25 selective cases it got 6 and had 3 backwards, and it called 9 of the other 25 selective. Where all the functionals agreed it was right for 19 of 38. On 24 further cases it got 11, as does that same guess. This tests the slabs, the energies and that rule together, and says nothing of any one energy's accuracy. The simpler comparisons of rates that are given here weren't tested themselves, and neither they nor the methods' agreement should be read as a forecast of whether or where a film grows. Each surface is one small, ideal patch, which is taken to stay as it is. A rate is that of the most reactive site that was found, however scarce, so a face with few such sites can seem as reactive as one with many. Steps, grain boundaries, dirt, later reactions, the precursor's decomposition in the gas and the growth of nuclei are left out, so a ratio of first steps' rates isn't a film's selectivity. This method's transition states missed our check against measurements: r²SCAN+rVV10 put 18 of 19, mostly of small molecules on silicon and metals, lower against the gas than experiments do, and was off by 0.38 eV on average (76% of their mean size, or 3.7 decades in a rate at 250 °C), and rev-vdW-DF2 by 0.30 eV (59%). A second check judged r²SCAN+rVV10's mean errors by pass marks that we fixed beforehand. Its measurements are mostly of small molecules, and its desorptions mostly of weakly bound ones, near 200 K. The 55 free-energy barriers to desorption from metals were 22% off, mostly too high, which passes, but is no better than guessing one value for all (rev-vdW-DF2 was 30% off, mostly too low, and misses). Without Au and Ag r²SCAN+rVV10's error is 32%, which would miss. The 31 on bare oxides and graphite were 18% off, which passes (rev-vdW-DF2 was 29% off, and misses). The 20 prefactors of desorption were 1.5 decades off, mostly too high, which only just passes, but is no better than guessing one value for all. The 16 free-energy barriers to a first reaction on metals were 26% off, mostly too low, which misses (rev-vdW-DF2 was 26% off, mostly too low, and misses). The 14 free-energy barriers to a layer's decomposition on metals were 51% off, mostly too high, which misses, and is no better than guessing one value for all (rev-vdW-DF2 was 50% off, and misses). The worst was four times too high, in a perfect layer that left its fragments no free site, and 3 more layers gave no value. The 10 chances that a precursor reacts at a collision were 4.2 decades off, too high in 8, which misses, and is no better than guessing one value for all (rev-vdW-DF2 was 4.0 decades off, too high in 8, and misses). About half of those references are our estimates from the dose that saturates a face, whereas the calculation is for its best site. The 12 chances that H₂ or CH₄ reacts at a collision with a metal were 1.6 decades off, too high in 12, which passes (rev-vdW-DF2 was 1.0 decades off, too high in 10, and passes). The 43 full layers' densities were 27% off, which misses. On metals the outcome was right for 42 of 43 molecules that react on heating, and 18 of 27 that leave whole, which misses. Another 5 of its slowest cases hadn't ended. No rate was checked for a precursor of Mo, Ru or Hf, on a native oxide, or for any precursor on a layer.", "definitions": "Energies are electronic ones, in eV, with no zero-point term. A binding energy, a top and a reaction energy count from the surface and the molecule apart, and are negative where they lie lower. A reaction's top is its highest saddle, or what stands in for one, and its products may lie higher still. Its barrier is that top above the whole molecule's bound state, as it's given. No barrier was searched between that state and the gas or a path's start, so the desorption barrier is taken as the binding's size. A reaction's values are those of the site where its path was followed, and its product may lie lower at another. A table of the fastest reaction's rates takes each method's own fastest at each temperature. A star marks what is bound to the surface, and ·H a molecule or ligand that has taken up a hydrogen.", "rates": {"about": "Rates are by transition-state theory, from each named method's energies on r²SCAN+rVV10's structures, with a value for each temperature. The spread is the range of the methods' logarithms. rev-vdW-DF2 and optB88-vdW are close kin, so their agreement shows little. Gases are ideal, with their translation, rigid rotation, symmetry number and spin. Calculated vibrations are r²SCAN+rVV10's harmonic ones, of the whole molecule and of the surface's light atoms that it engages. A small imaginary one counts as real, and any under 50 cm⁻¹ is raised to that. Estimated vibrations come from a rule of ours, which turns a gas's rigid motions into soft vibrations and is fitted to calculated ones, so their prefactors are only typical ones. On 919 calculated states, most of them outside that fit, it misses the free energy's thermal part by 12% on average (about 13-fold in a rate at 280 °C), and by far more with bulky ligands, so it's shifted to match a like calculated state where there is one. Every site is taken to cover 0.2 nm², to match the calculated one, to ignore its neighbours and to trap each molecule that strikes it while it's empty. Desorption follows from that by detailed balance. “At once” marks a constant over kT/h, about 10¹³ s⁻¹, where this theory fails and no spread is given. A reaction's rate is how fast an unreacted site is converted for good, if that were its only reaction. A product can fall back until its by-product leaves, or until a further step uses it up, which is assumed to take a second. Only the time that a site spends unreacted is counted, so a rate can exceed that step's. An H atom that splits off an arriving molecule on a metal is assumed not to return. The rate includes the wait for a molecule, so it can't exceed the collisions, and methods that all reach that limit may still differ on the barrier. Tunnelling, other conformers and a weakly bound molecule's free gliding are left out, so the spread isn't the whole error. These are single steps on an ideal face, and not rates of growth.", "celsius": [150, 250, 350], "pressures_Pa": {"precursor": 10, "co-reactant": 100}}, "surfaces": {"Ru(0001)": {"is": "bare Ru(0001)", "work_function_eV": {"r²SCAN+rVV10": 5.15}}, "ZnO": {"is": "hydroxylated wurtzite ZnO(0001), with 5.6 bridging OH per nm²", "note": "The slab is undoped, so the field of the crystal's spontaneous polarisation isn't screened by carriers.", "slab's_band_edges_from_the_vacuum_eV": {"r²SCAN+rVV10": {"highest_filled": -4.23, "lowest_empty": -2.67}, "HSE06-D3(BJ)": {"highest_filled": -4.99, "lowest_empty": -2.13}}}}, "precursor_on_the_clean_surfaces": {"Ru(0001)": {"cell": "1.01 nm², 64 atoms before the gas, 3×3 k-points and 540 eV", "doubts": ["Some of these results are doubtful; see the notes after them."], "whole_molecule": {"held_by": "10 bonds between its C and the face's Ru, 3 bonds between its Ru and the face's Ru and 1 bond between its O and the face's Ru", "shortest_distances_Å": {"its C to the face's Ru": 2.0, "its Ru to the face's Ru": 2.66, "its O to the face's Ru": 2.19}, "its_most_stretched_bond": "Ru–C, by 61%", "bader_charge_of_the_bound_molecule_e": -1.39, "binding_energy_eV": {"r²SCAN+rVV10": -4.17, "rev-vdW-DF2": -3.54, "optB88-vdW": -3.2, "spread": "0.97 eV (23%)"}, "vibrations": "calculated", "desorption": {"log10_prefactor_per_second_at_250_C": 18.9, "log10_rate_constant_per_second": {"r²SCAN+rVV10": [-32.3, -22.5, -15.8], "rev-vdW-DF2": [-24.7, -16.3, -10.7], "optB88-vdW": [-20.7, -13.1, -8.0], "spread": [11.6, 9.4, 7.8]}}}, "fastest_reaction_by_r²SCAN+rVV10_at_250_C": {"equation": "Ru(tmm)(CO)₃ → C₇H₅O₃Ru* + H*, by C–H scission", "doubts": ["Its top is the highest structure on the lowest way through all that DFT's search calculated, and may be no true saddle.", "Some of these results are doubtful; see the notes after them."], "sort": "scission of one of its C–H bonds", "lengths_at_its_top_Å": {"C–H, parting": 1.57}, "bader_charge_of_the_gas's_atoms_at_its_end_e": -1.74, "barrier_eV": {"r²SCAN+rVV10": 0.26, "rev-vdW-DF2": 0.26, "optB88-vdW": 0.31, "spread": "0.05 eV (19%)"}, "top_eV": {"r²SCAN+rVV10": -3.91, "rev-vdW-DF2": -3.27, "optB88-vdW": -2.89, "spread": "1.02 eV (26%)"}, "reaction_energy_eV": {"r²SCAN+rVV10": -4.55, "rev-vdW-DF2": -3.88, "optB88-vdW": -3.49, "spread": "1.06 eV (23%)"}, "vibrations": "calculated", "log10_prefactor_per_second_at_250_C": 13.1, "notes_on_the_results": {"doubts": ["An approximate top stands in for its transition state, so its rate is rough."]}}, "log10_rate_of_the_fastest_reaction_per_site_per_second": {"r²SCAN+rVV10": [4.2, 4.2, 4.1], "rev-vdW-DF2": [4.2, 4.2, 4.1], "optB88-vdW": [4.2, 4.2, 4.1], "spread": [0.0, 0.0, 0.0]}, "other_reactions": [{"equation": "Ru(tmm)(CO)₃ → Ru(tmm)(CO)₂* + CO*", "doubts": ["Some of these results are doubtful; see the notes after them."], "r²SCAN+rVV10": {"top_eV": -3.94, "reaction_energy_eV": -4.26}, "notes_on_the_results": {"doubts": ["At 250 °C its product mostly falls back.", "Its top has no imaginary vibration among the atoms that were moved, so it's very flat, or needs more of the face to move.", "Its reaction energy is that of a lower form of the product, to which no way was calculated."]}}], "notes_on_the_results": {"doubts": ["The bound molecule has a bond far longer than in the gas (Ru–C, by 61%), so it's only loosely called whole. Its binding, and the barriers that count from it, are those of a molecule that has already opened or partly come apart."]}}, "ZnO": {"cell": "1.08 nm², 114 atoms before the gas, 1×1 k-points and 540 eV", "doubts": ["Some of these results are doubtful; see the notes after them."], "whole_molecule": {"held_by": "no bond or hydrogen bond, going by distances", "shortest_distances_Å": {"its H to the face's Zn": 2.56}, "bader_charge_of_the_bound_molecule_e": -0.05, "binding_energy_eV": {"r²SCAN+rVV10": -0.69, "rev-vdW-DF2": -0.46, "optB88-vdW": -0.68, "HSE06-D3(BJ)": -0.7, "ωB97M-V": -0.68, "spread": "0.24 eV (35%)"}, "vibrations": "calculated", "desorption": {"log10_prefactor_per_second_at_250_C": 17.1, "log10_rate_constant_per_second": {"r²SCAN+rVV10": [10.1, 11.4, 12.3], "rev-vdW-DF2": [12.9, "at once", "at once"], "optB88-vdW": [10.2, 11.5, 12.4], "HSE06-D3(BJ)": [10.0, 11.4, 12.3], "ωB97M-V": [10.3, 11.6, 12.5], "spread": [2.9, null, null]}}}, "fastest_reaction_by_r²SCAN+rVV10_at_250_C": {"equation": "Ru(tmm)(CO)₃ → RuC₇H₆O₃*, with new covalent bonds, and then H₂O leaves to the gas, having formed from the face's own OH groups (one of its paths)", "doubts": ["Some of these results are doubtful; see the notes after them."], "sort": "a reaction in which the face's O–H bond parts", "lengths_at_its_top_Å": {"O–H, parting": 0.96, "C–O, forming": 1.97}, "barrier_eV": {"r²SCAN+rVV10": 0.48, "rev-vdW-DF2": 0.39, "optB88-vdW": 0.43, "HSE06-D3(BJ)": 0.47, "spread": "0.09 eV (19%)"}, "top_eV": {"r²SCAN+rVV10": -0.21, "rev-vdW-DF2": -0.07, "optB88-vdW": -0.25, "HSE06-D3(BJ)": -0.23, "spread": "0.18 eV (86%)"}, "reaction_energy_with_the_by_product_in_the_gas_eV": {"r²SCAN+rVV10": -0.5, "rev-vdW-DF2": -0.3, "optB88-vdW": -0.39, "HSE06-D3(BJ)": -0.68, "spread": "0.38 eV (76%)"}, "desorption_barrier_of_the_by_product_eV": {"r²SCAN+rVV10": 1.29, "rev-vdW-DF2": 1.13, "optB88-vdW": 1.19, "HSE06-D3(BJ)": 1.22, "spread": "0.16 eV (12%)"}, "vibrations": "calculated", "log10_prefactor_per_second_at_250_C": 12.7, "notes_on_the_results": {"doubts": ["Its by-product was taken away and the rest relaxed. A short scan of any bond that held it met nothing harder than the reaction itself, but no saddle was searched for, so the rate is an upper limit."]}}, "log10_rate_of_the_fastest_reaction_per_site_per_second": {"r²SCAN+rVV10": [1.3, 1.0, 0.8], "rev-vdW-DF2": [-0.4, -0.4, -0.4], "optB88-vdW": [1.8, 1.4, 1.1], "HSE06-D3(BJ)": [1.6, 1.2, 0.9], "spread": [2.2, 1.8, 1.5]}, "other_reactions": [{"equation": "Ru(tmm)(CO)₃ → RuC₇H₆O₃*, with new covalent bonds, and then H₂O leaves to the gas, having formed from the face's own OH groups (one of its paths)", "doubts": ["Some of these results are doubtful; see the notes after them."], "r²SCAN+rVV10": {"top_eV": -0.15, "reaction_energy_with_the_by_product_in_the_gas_eV": -0.5}, "notes_on_the_results": {"doubts": ["Its by-product was taken away and the rest relaxed. A short scan of any bond that held it met nothing harder than the reaction itself, but no saddle was searched for, so the rate is an upper limit."]}}, {"equation": "O–H* + Ru(tmm)(CO)₃ → O–Ru(CO)₃(tmm·H)*", "doubts": ["Some of these results are doubtful; see the notes after them."], "r²SCAN+rVV10": {"top_eV": 0.25, "reaction_energy_eV": -0.58}, "notes_on_the_results": {"doubts": ["At 250 °C its product mostly falls back.", "A path with a saddle 0.15 eV lower was passed over, for its poorer product or its other stages.", "Its reaction energy is that of a lower form of the product, to which no way was calculated."]}}, {"equation": "Ru(tmm)(CO)₃ → Ru(tmm)(CO)₂* + CO", "r²SCAN+rVV10": {"top_eV": 0.52, "reaction_energy_with_the_by_product_in_the_gas_eV": 0.38, "the_same_with_the_product_settled_to_a_lower_form_which_the_rates_do_not_use_eV": -0.02}}], "notes_on_the_results": {"doubts": ["The face has rearranged under the bound molecule, in that 1 of its Zn–O bonds parted. The binding includes that, and no barrier to it was searched for."]}}}, "co_reactant_on_the_clean_surface": {"Ru(0001)": {"cell": "1.01 nm², 64 atoms before the gas, 3×3 k-points and 510 eV", "doubts": ["Some of these results are doubtful; see the notes after them."], "whole_molecule": {"held_by": "2 bonds between its H and the face's Ru", "shortest_distances_Å": {"its H to the face's Ru": 1.7}, "its_most_stretched_bond": "H–H, by 28%", "bader_charge_of_the_bound_molecule_e": -0.07, "binding_energy_eV": {"r²SCAN+rVV10": -0.68, "rev-vdW-DF2": -0.51, "optB88-vdW": -0.43, "spread": "0.25 eV (37%)"}, "vibrations": "calculated", "desorption": {"log10_prefactor_per_second_at_250_C": 14.7, "log10_rate_constant_per_second": {"r²SCAN+rVV10": [7.1, 8.5, 9.5], "rev-vdW-DF2": [9.1, 10.2, 10.9], "optB88-vdW": [10.1, 11.0, 11.6], "spread": [3.0, 2.5, 2.1]}}}, "fastest_reaction_by_r²SCAN+rVV10_at_250_C": {"equation": "H₂ → H* + H*", "doubts": ["Some of these results are doubtful; see the notes after them."], "sort": "scission of its H–H bond", "lengths_at_its_top_Å": {"H–H, parting": 1.17}, "bader_charge_of_the_gas's_atoms_at_its_end_e": -0.56, "barrier_eV": {"r²SCAN+rVV10": 0.02, "rev-vdW-DF2": 0.03, "optB88-vdW": 0.04, "spread": "0.02 eV"}, "top_eV": {"r²SCAN+rVV10": -0.66, "rev-vdW-DF2": -0.48, "optB88-vdW": -0.38, "spread": "0.28 eV (42%)"}, "reaction_energy_eV": {"r²SCAN+rVV10": -1.38, "rev-vdW-DF2": -1.17, "optB88-vdW": -1.04, "spread": "0.34 eV (25%)"}, "vibrations": "calculated", "notes_on_the_results": {"doubts": ["By r²SCAN+rVV10 at 250 °C its H could return within a second, so its rate holds only if that H is carried off."]}}, "log10_rate_of_the_fastest_reaction_per_site_per_second": {"r²SCAN+rVV10": [6.3, 6.2, 6.2], "rev-vdW-DF2": [6.3, 6.2, 6.2], "optB88-vdW": [6.3, 6.2, 6.2], "spread": [0.0, 0.0, 0.0]}, "notes_on_the_results": {"doubts": ["The bound molecule has a bond far longer than in the gas (H–H, by 28%), so it's only loosely called whole."]}}}, "comparison": {"about": "These are calculated steps on ideal slabs, and no forecast of whether or where a film grows, even where the methods agree. A rule that we built on such steps called 22 of 50 published cases of selective deposition rightly (44%), where always saying “no selectivity” gets 25. What follows comes from the same states as the rates above. The precursor's uptake is how often an empty site gains it for at least a second. Where the bound molecule stays that long, every collision is assumed to count, less any that a calculated saddle before that state turns back. Otherwise it's the collisions times the chance of its likeliest reaction that leaves its central atom there. It has a range where a product can fall back or carry that atom off, or where the whole molecule, if it ignored its neighbours, would fill most sites but leaves within a second, as the further step that uses that state up takes a second or no time. Where r²SCAN+rVV10 has a by-product leave within that second, its calculated exit is the further step, and gives no range.", "log10_of_the_precursor's_uptake_on_Ru(0001)_over_that_on_ZnO": {"r²SCAN+rVV10": [2.9, 3.2, 3.4], "rev-vdW-DF2": [4.6, 4.6, 4.5], "optB88-vdW": [2.4, 2.8, 3.0], "spread": [2.2, 1.8, 1.5]}, "at_250_C": "By r²SCAN+rVV10, on Ru(0001) the precursor binds by 4.2 eV and stays, and is assumed to be taken up at every collision, which is an upper limit, as any barrier on its way in is left out. On Ru(0001) its bound state already has a bond far longer than in the gas, and so is partly reacted. On ZnO the precursor is taken up by reacting (Ru(tmm)(CO)₃ → RuC₇H₆O₃*, with new covalent bonds, and then H₂O leaves to the gas, having formed from the face's own OH groups (one of its paths)), at about 10^1 s⁻¹. On ZnO part of that reaction's way has no calculated top, so the rate may be too high. Its calculated uptake is at least tenfold faster on Ru(0001) by all 3 methods. It's over 1 s⁻¹ on both by r²SCAN+rVV10 and optB88-vdW."}}